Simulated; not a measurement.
{"formula": "TiSe2", "space_group": "P-3m1", "property": "relaxed structure and ground state", "method": {"name": "r²SCANh", "program": "dft", "in_general": "The crystal is relaxed with density functional theory in a plane-wave PAW code, using r²SCANh, a hybrid of r²SCAN with a tenth of exact exchange, with spin. DFT starts from a learned potential's guess (PET-MAD or PET-OMat) where that lies near the starting structure, and from the starting structure too where the guess goes far. A few collinear magnetic orders are tried wherever a moment survives, and the relaxation keeps the starting symmetry unless such an order lowers it. All this is at 0 K, for perfectly ordered crystals, without zero-point energy, spin–orbit coupling, a Hubbard U or long-range dispersion forces. Here r²SCAN relaxes each crystal first and searches its magnetic orders. r²SCANh then relaxes it again on a coarser k-mesh, and its energy is corrected to the usual mesh by the change that r²SCAN shows between the two. That leaves an error of about 2 meV per atom in an insulator, and up to 20 in a metal. Where both functionals give a crystal no moments and a gap of over 0.15 eV, and r²SCAN shows that the coarser mesh displaces its structure, that is corrected in the same way."}, "structure": {"cell": {"a": 3.567, "c": 6.323}, "sites": [["Ti", "1a", 0, 0, 0], ["Se", "2d", "1/3", "2/3", 0.2381]], "relaxed_in": "r²SCANh", "starting_structure": "a measured one from the Crystallography Open Database", "before_relaxation": {"space_group": "P-3m1", "cell": {"a": 3.548, "c": 5.998}, "sites": [["Ti", "1a", 0, 0, 0], ["Se", "2d", "1/3", "2/3", 0.25]]}}, "values": {"volume_Å3_per_atom": 23.22, "density_g_per_cm3": 4.91, "band_gap_eV": 0.15, "least_direct_gap_eV": 0.59, "magnetic_order": "none"}, "measured": ["Measured at an unlisted temperature: a = 3.548 Å and c = 5.998 Å (Angewandte Chemie (German Edition) 60, 68, 1948; COD 1537860). The relaxed volume is 6.5% larger. In the measured cell, the relaxed fractional coordinates put every atom within 0.08 Å of its measured place."], "notes_on_the_results": {"notes": ["Relaxed TiSe₂: space group P-3m1, 3 atoms in the primitive cell, 23.22 Å³ per atom, 4.91 g/cm³", "Neighbours: Ti has 6 Se at 2.55 Å [TiSe₆ octahedron]. Se has 3 Ti at 2.55 Å. The shortest Ti–Ti distance is 3.57 Å.", "The strongest bonds, judged by their lengths, form layers, and the shortest contact between those is Se–Se at 3.90 Å.", "Formation energy: −1.343 eV per atom, from hcp Ti (space group P6_3/mmc) and trigonal Se (space group P3_121).", "Magnetism: no moments. No lower state with moments came from a search in r²SCAN, or from a start with high spins in r²SCANh.", "r²SCAN had relaxed the crystal to 23.12 Å³ per atom.", "Band gap (r²SCANh): 0.15 eV, indirect, from Γ to L. The least direct gap is 0.59 eV, at Γ. On this structure r²SCAN has no gap."]}, "run_times": {"this_calculation": ["r²SCAN single point, 6 runs (3 atoms): from 3 s (375 k-points) to 14 s (3,600 k-points) on 4 vCPUs, summing to 49 s.", "r²SCAN relaxation (3 atoms, 648 k-points, 7 steps): 20 s on 4 vCPUs (AMD EPYC).", "r²SCAN relaxation (3 atoms, 3,600 k-points, 6 steps): 50 s on 16 vCPUs (AMD EPYC).", "r²SCANh single point, 6 runs (3 atoms): from 19 s (243 k-points) to 2.9 min (375 k-points, spin-polarised) on 16 vCPUs, summing to 5.9 min.", "PBEsol+U single point (3 atoms, 48 k-points, spin-polarised): 3 s on 4 vCPUs (AMD EPYC).", "r²SCANh relaxation (3 atoms, 375 k-points, 5 steps): 2.3 min on 16 vCPUs (Intel Xeon).", "r²SCAN single point with band energies, 2 runs (3 atoms, 847 k-points): 3 s (bands at 27 k-points) and 9 s (bands at 375 k-points) on 4 vCPUs (AMD EPYC).", "r²SCAN single point with band energies (3 atoms, 847 k-points, bands at 1,120 k-points): 5 s on 16 vCPUs (AMD EPYC).", "r²SCANh single point with band energies, 2 runs (3 atoms, 243 k-points): 16 s (bands at 3 k-points) and 32 s (bands at 8 k-points) on 16 vCPUs (AMD EPYC).", "Together these used 2.7 vCPU-hours."]}}